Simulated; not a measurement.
{"material": "amorphous Zn₃₄In₃₀Zr₂₅Ga₁₁ oxide", "family": "amorphous oxide semiconductors", "design": {"base": "Zn", "second": "Ga", "second_percent": 11, "third": "Zr", "third_percent": 25, "fourth": "In", "fourth_percent": 30}, "nominal_atomic_percent": {"Ga": 4.48, "In": 12.22, "O": 59.27, "Zn": 13.85, "Zr": 10.18}, "method": "One cell of this glass, which learned potentials quenched from the melt and DFT then relaxed. One cell's values scatter about the glass's. Springs kept the hot anions from pairing. So fast a quench leaves more disorder than a real glass has, and the composition may really crystallise or unmix. VASP then calculated the cells in r²SCAN+rVV10 at one k-point, without spin. A cell counts as relaxed if no force is over 0.15 eV/Å. A learned potential proposes how the ions follow a strain or a field, and directions in which it slides are pinned. That can leave one cell's modulus a fifth too high. The moduli are Voigt's averages, an upper bound. Neighbours are counted within 1.32 times the cation's usual distance to its three nearest anions, and their means are over the cations. The mean bond length averages each kind of bond's median. The formation energy is from the elements' crystals and molecules, whose runs had their own cutoff and k-meshes, with no correction. The electrons' responses are plain r²SCAN's. ε∞ is from our DFT code, by perturbation theory on a 3×3×3 mesh, with the cells as VASP had relaxed them. The ions' part of κ is VASP's, with Born charges from a finite field at one k-point. The spectrum is VASP's, of independent electrons on a 3×3×3 mesh, with the empty bands raised by HSE06's shift. Tauc's line is fitted where α is 30,000 to 200,000 per cm, and no gap is given where it ends well below the cells' lowest transitions. The index is at 633 nm, from our DFT code's ε∞, with that spectrum's dispersion.", "check_against_measurements": {"summary": "Against measurements on dense films and bulk glasses of oxides and oxynitrides, this method's mean error, and its root-mean-square error in a change, were: density 1% low and 5% (45 cases); Young's modulus 18% low and 21% (29 cases); index 1% high and 3% (34 cases); dielectric constant κ 3% low and 37% (76 cases); Tauc gap 13% low and 23% (31 cases, and 1 with no value). Over amorphous materials of all sorts, they were 1% high and 2% for 50 bond lengths, and 1% high and 13% for 53 coordination numbers. No formation energy or thermal conductivity was compared. Those cases had ε∞ from VASP's finite field at one k-point, so the index and κ with our DFT code's ε∞ haven't been compared with measurements.", "properties": {"density": {"bar": "met", "least_change_taken_as_resolved": "12%"}, "Young's modulus": {"bar": "missed, with an error in a change of 21% (23% among films), against a bar of 11% and 64% for predicting no change", "least_change_taken_as_resolved": "26%"}, "refractive index": {"bar": "missed, with an error in a change of 4.1% among films, against a bar of 3.5% and 19% for predicting no change", "least_change_taken_as_resolved": "7%"}, "dielectric constant κ": {"bar": "missed, with an error in a change of 37% (45% among films), against a bar of 15% and 90% for predicting no change", "least_change_taken_as_resolved": "57%"}, "mean bond length": {"bar": "missed, with an error in a change of 2.7% among films, against a bar of 2% and 22% for predicting no change", "least_change_taken_as_resolved": "4%"}, "mean coordination number": {"bar": "missed, with an error in a change of 13% (15% among films), against a bar of 10% and 69% for predicting no change", "least_change_taken_as_resolved": "17%"}}}, "atoms_in_the_cell": {"Ga": 5, "In": 13, "O": 61, "Zn": 14, "Zr": 10}, "density_g_per_cm3": 5.824, "youngs_modulus_gpa": 102.374, "mean_coordination": 5.048, "mean_bond_length_angstrom": 2.072, "formation_energy_ev_per_atom": -2.257, "static_dielectric_constant": 18.577, "refractive_index": 2.097, "bulk_modulus_gpa": 118.949, "shear_modulus_gpa": 37.733, "electronic_dielectric_constant": 4.229, "hse06_gap_between_levels_at_gamma_ev": 3.194, "failures": [], "structure_from_the_learned_potential": {"cubic_cell_side_angstrom": 11.007, "positions_angstrom": {"Ga": [[2.996, 5.803, 3.484], [3.304, 7.748, 5.971], [5.099, 2.285, 5.0], [9.559, 10.85, 8.192], [5.838, 7.325, 4.002]], "In": [[5.264, 8.736, 0.875], [2.353, 3.523, 1.001], [10.154, 4.121, 0.034], [1.977, 3.626, 5.945], [6.45, 11.0, 7.399], [7.672, 5.173, 8.36], [8.182, 8.199, 10.174], [1.336, 2.279, 8.807], [1.382, 0.931, 3.887], [3.317, 0.163, 6.98], [4.626, 1.276, 1.872], [7.31, 5.017, 5.231], [10.525, 0.908, 0.169]], "O": [[0.069, 2.625, 4.286], [5.397, 8.77, 2.981], [7.924, 0.329, 8.766], [4.203, 10.634, 0.545], [8.727, 3.195, 7.625], [9.683, 9.202, 9.14], [0.937, 5.387, 6.748], [10.99, 0.562, 9.078], [6.74, 5.824, 3.249], [2.159, 9.928, 8.294], [4.842, 10.422, 8.518], [0.328, 2.809, 7.06], [8.395, 9.189, 3.223], [0.855, 10.302, 0.197], [0.826, 2.604, 10.8], [0.048, 10.289, 4.064], [2.261, 1.616, 2.098], [8.759, 7.104, 0.868], [5.282, 1.522, 6.657], [8.518, 1.31, 4.376], [5.853, 6.527, 0.87], [6.755, 7.028, 5.544], [1.587, 7.793, 5.244], [4.07, 3.634, 5.771], [9.087, 4.145, 2.103], [9.389, 0.742, 1.901], [10.349, 6.539, 4.038], [9.121, 5.99, 6.992], [5.96, 2.298, 9.176], [3.739, 4.566, 2.325], [2.558, 5.252, 10.715], [8.198, 4.972, 10.33], [2.523, 7.215, 2.444], [0.609, 7.603, 7.953], [7.159, 7.36, 8.526], [0.552, 4.83, 1.554], [1.66, 4.75, 4.167], [9.615, 8.663, 6.007], [1.549, 7.567, 10.257], [3.526, 7.122, 7.702], [0.152, 8.12, 1.834], [9.758, 0.415, 6.485], [4.576, 0.945, 3.887], [5.269, 4.946, 9.366], [6.465, 3.196, 4.124], [6.689, 0.944, 1.926], [2.745, 4.157, 8.126], [3.277, 1.676, 8.51], [3.958, 9.477, 5.827], [4.455, 7.831, 10.189], [0.079, 4.956, 9.375], [4.117, 2.46, 0.249], [6.279, 4.514, 6.986], [7.091, 9.504, 0.266], [7.328, 9.894, 5.977], [2.294, 1.4, 5.666], [9.119, 4.12, 4.863], [9.016, 2.361, 10.82], [2.567, 10.096, 3.048], [6.625, 3.61, 1.357], [4.16, 6.663, 4.675]], "Zn": [[2.355, 10.764, 1.183], [7.884, 10.361, 1.772], [7.958, 2.221, 9.216], [4.261, 5.955, 10.998], [5.265, 6.809, 8.61], [4.522, 0.863, 9.874], [1.317, 6.667, 0.962], [10.324, 4.488, 7.659], [7.826, 8.08, 6.703], [3.661, 8.916, 8.896], [9.455, 7.739, 2.58], [5.71, 3.482, 10.697], [4.335, 10.024, 4.018], [5.487, 4.264, 2.837]], "Zr": [[9.648, 2.358, 5.832], [1.734, 5.973, 8.766], [9.06, 10.264, 4.794], [1.225, 8.63, 3.375], [0.733, 9.175, 9.438], [7.532, 5.541, 1.22], [8.085, 2.216, 2.494], [10.696, 4.605, 3.494], [4.673, 3.43, 7.842], [10.798, 7.046, 6.183]]}}, "structure_relaxed_by_dft": {"cubic_cell_side_angstrom": 10.981, "positions_angstrom": {"Ga": [[3.002, 5.803, 3.463], [3.301, 7.729, 5.955], [5.114, 2.286, 4.976], [9.542, 10.799, 8.158], [5.848, 7.337, 3.996]], "In": [[5.249, 8.719, 0.872], [2.336, 3.51, 0.991], [10.119, 4.121, 0.036], [1.963, 3.602, 5.914], [6.45, 0.032, 7.423], [7.642, 5.142, 8.337], [8.161, 8.155, 10.142], [1.319, 2.247, 8.781], [1.368, 0.921, 3.871], [3.314, 0.165, 6.957], [4.622, 1.297, 1.853], [7.319, 5.035, 5.224], [10.504, 0.895, 0.189]], "O": [[0.076, 2.622, 4.281], [5.392, 8.774, 2.965], [7.925, 0.319, 8.788], [4.208, 10.611, 0.552], [8.688, 3.171, 7.625], [9.66, 9.159, 9.124], [0.934, 5.375, 6.729], [10.956, 0.561, 9.067], [6.736, 5.816, 3.246], [2.148, 9.905, 8.256], [4.831, 10.396, 8.496], [0.31, 2.806, 7.05], [8.339, 9.123, 3.239], [0.858, 10.272, 0.193], [0.8, 2.603, 10.77], [0.038, 10.242, 4.065], [2.248, 1.617, 2.082], [8.767, 7.036, 0.837], [5.273, 1.526, 6.64], [8.491, 1.311, 4.371], [5.834, 6.52, 0.884], [6.741, 7.037, 5.551], [1.584, 7.767, 5.228], [4.054, 3.626, 5.735], [9.063, 4.143, 2.107], [9.391, 0.699, 1.936], [10.351, 6.555, 4.02], [9.084, 5.964, 6.964], [5.949, 2.284, 9.137], [3.739, 4.564, 2.288], [2.551, 5.22, 10.671], [8.152, 4.915, 10.304], [2.537, 7.223, 2.416], [0.608, 7.589, 7.935], [7.14, 7.332, 8.501], [0.551, 4.822, 1.553], [1.662, 4.756, 4.151], [9.597, 8.658, 6.016], [1.596, 7.555, 10.229], [3.503, 7.097, 7.69], [0.141, 8.112, 1.801], [9.753, 0.413, 6.46], [4.546, 0.963, 3.861], [5.262, 4.932, 9.324], [6.491, 3.187, 4.104], [6.672, 0.931, 1.923], [2.736, 4.149, 8.093], [3.265, 1.678, 8.48], [3.957, 9.46, 5.811], [4.467, 7.815, 10.157], [0.051, 4.977, 9.361], [4.099, 2.461, 0.23], [6.257, 4.503, 6.946], [7.09, 9.461, 0.27], [7.303, 9.904, 5.981], [2.266, 1.389, 5.659], [9.123, 4.132, 4.857], [8.965, 2.34, 10.896], [2.547, 10.07, 3.051], [6.595, 3.593, 1.35], [4.169, 6.647, 4.66]], "Zn": [[2.354, 10.719, 1.183], [7.864, 10.319, 1.783], [7.945, 2.21, 9.259], [4.239, 5.957, 10.975], [5.249, 6.791, 8.566], [4.502, 0.858, 9.85], [1.311, 6.651, 0.943], [10.298, 4.478, 7.643], [7.811, 8.083, 6.709], [3.647, 8.903, 8.887], [9.424, 7.717, 2.555], [5.686, 3.49, 10.655], [4.325, 10.018, 4.005], [5.468, 4.247, 2.853]], "Zr": [[9.608, 2.353, 5.823], [1.742, 5.953, 8.741], [9.017, 10.245, 4.778], [1.203, 8.598, 3.362], [0.736, 9.143, 9.411], [7.505, 5.517, 1.231], [8.074, 2.207, 2.456], [10.679, 4.606, 3.49], [4.655, 3.428, 7.806], [10.773, 7.036, 6.172]]}}, "run_times": ["r²SCAN response to a field in our DFT code, 4 runs (98 to 103 atoms): 28 to 31 s each on one H100."]}